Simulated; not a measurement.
{"formula": "BaAgSF", "space_group": "P4/nmm", "property": "electric field gradients and quadrupole couplings", "method": {"name": "r²SCAN", "program": "dft", "known_error": "In our tests on 74 crystals, 83 quadrupole couplings of various elements lay typically 10% from the measured ones, and within 25% four times in five, though small ones can be far off."}, "notes": ["The gradients are for atoms at rest. Vzz is the tensor's principal value of largest size. A coupling is the size of eQVzz/h, for the isotope's tabulated quadrupole moment Q (Stone, IAEA, INDC(NDS)-0833, 2021).", "The remaining notes are on the crystal's structure and ground state.", "r²SCAN puts Cu's and Ag's filled d levels too high, so such a compound's gap is typically 0.6 to 1.1 eV too narrow, and can close."], "structure": {"origin_choice": 2, "cell": {"a": 4.245, "c": 9.367}, "sites": [["Ag", "2a", 0.75, 0.25, 0], ["Ba", "2c", 0.25, 0.25, 0.3339], ["S", "2c", 0.25, 0.25, 0.8238], ["F", "2b", 0.75, 0.25, 0.5]], "relaxed_in": "r²SCAN", "starting_structure": "a calculated one from the Materials Project"}, "values": {"sites": {"Ag": {"Vzz_1e21_V_per_m2": -0.173, "asymmetry": 0.0}, "Ba": {"Vzz_1e21_V_per_m2": 1.79, "asymmetry": 0.0, "isotope": "137Ba", "quadrupole_coupling_size_MHz": 10.2, "highest_NQR_line_MHz": 5.12}, "S": {"Vzz_1e21_V_per_m2": 2.51, "asymmetry": 0.0, "Vzz_axis": "along c", "isotope": "33S", "quadrupole_coupling_size_MHz": 4.2, "highest_NQR_line_MHz": 2.1}, "F": {"Vzz_1e21_V_per_m2": 0.76, "asymmetry": 0.0}}}, "ground_state": {"method": "r²SCAN", "program": "dft", "energy_above_hull_meV_per_atom": 0, "magnetic_order": "none"}, "notes_on_the_results": {"notes": ["By Löwdin's projections, S's p orbital along the axis of Vzz holds 1.62 electrons, and the two across it 1.65 each on average. These counts move charge from anions to cations, so they compare only between sites with like neighbours, and to about 0.03 electron. So small an imbalance says little about the gradient."]}, "run_times": {"this_property": ["r²SCAN single point with electric field gradients (8 atoms, 216 k-points): 5 s on 4 vCPUs (AMD EPYC).", "r²SCAN single point (8 atoms, 216 k-points): 6 s on 4 vCPUs (AMD EPYC).", "Together these used 44 vCPU-seconds."]}}